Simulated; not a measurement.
{"formula": "Cs2LiNd(BO3)2", "space_group": "Pbcm", "property": "lattice thermal conductivity", "of": {"temperature_K": 300}, "method": {"name": "the phonons' Boltzmann equation with three-phonon, four-phonon and isotope scattering, and wave-like tunnelling between branches, on forces from r²SCAN", "program": "Our DFT code, and phono3py 4.13, with our own scripts for the force constants, the four-phonon rates and the isotopes' scattering", "known_error": "In our test of r²SCAN near 300 K on 44 crystals that are bonded in three dimensions, it lay typically 13% above single crystals' measured values and 50% above polycrystals', and one in ten was off by a factor of 2. Our first tests had four-phonon rates from the quartic constants alone. With this record's method, on r²SCAN's or r²SCAN+rVV10's forces from our DFT code, 68 crystals' conductivities near 300 K lay a median of 12% above their measured values, and missed them by a factor of 1.3 on average. Most of those have no molecular ion."}, "notes": ["The conductivity is a mean over directions, for the perfect lattice as it is at 0 K, whether or not that survives to this temperature.", "The force constants were fitted to the forces in 36 randomly displaced supercells, with Born charges found by perturbation theory in our DFT code with r²SCAN.", "The strongest bonds set the cubic forces' share, which says little of a loosely held atom.", "The carriers' medians are weighted by the heat that each mode carries, and that of the free path needn't be the product of the other two. These medians follow whichever modes still carry the heat, so more scattering can raise them.", "Branches are counted from the lowest at each wavevector.", "The phonons' mesh has 125 wavevectors, and a listed mode's share of the heat is that of all its equivalent wavevectors together. The modes nearest Γ also stand for the longer waves that the mesh misses, so their shares, and those of the lowest frequencies, depend on the mesh.", "Tunnelling between branches is in the conductivity, and is left out of the shares of the heat and of the medians.", "The 4f levels of Nd, which scatter phonons and hold heat in a real crystal, are left out.", "Wavevectors q are in the reciprocal axes of the conventional cell.", "Our tests of these vibrations against measurement had no crystal with a partly filled 4f shell in the core.", "The remaining notes are on the crystal's structure and ground state.", "Nd is calculated as trivalent, with its 4f electrons held in the core, so their moment and levels are left out. Its PAW file is pslibrary's, regenerated with an added f projector that was set by agreement with VASP.", "The gap in r²SCAN is usually too narrow, but the 4f levels that are left out, above all Pr's and Tb's, can really lie inside a wide gap, and make the real one narrower still."], "values": {"conductivity_W_per_m_K": 1.0, "conductivity_by_axis_W_per_m_K": {"a": 0.81, "b": 0.97, "c": 1.4}, "isotopically_pure_conductivity_W_per_m_K": 1.1, "conductivity_in_100_nm_grains_W_per_m_K": 0.88, "conductivity_by_axis_within_one_100_nm_grain_W_per_m_K": {"a": 0.74, "b": 0.8, "c": 1.1}, "frequency_below_which_heat_is_carried_in_100_nm_grains_cm-1": {"50%": 49, "90%": 277}, "percent_of_heat_by_the_lowest_three_branches_in_100_nm_grains": 32, "lattice_thermal_diffusivity_mm2_per_s": 0.55, "isochoric_heat_capacity_MJ_per_m3_K": 1.89, "heat_carriers": {"median_free_path_nm": 7.0, "median_speed_km_per_s": 1.6, "median_lifetime_ps": 4.5, "percent_of_heat_capacity_that_carries_half_the_heat": 0.89}, "frequency_below_which_heat_is_carried_cm-1": {"50%": 38, "90%": 240}, "percent_of_heat_by_frequency_cm-1": {"0 to 50": 60, "50 to 100": 18, "100 to 150": 6, "150 to 200": 4, "200 to 250": 3, "250 to 300": 3, "300 to 350": 4, "over 350": 3}, "percent_of_heat_by_branch": {"1": 22, "2": 18, "3": 3, "4": 9, "5": 1, "6": 1, "7 to 144": 46}, "modes_that_carry_the_most_heat": [{"branch": 2, "at": "q = (0, 0, 1/5)", "equivalent_wavevectors": 2, "frequency_cm-1": 16, "speed_km_per_s": 2.4, "lifetime_ps": 87, "percent_of_heat": 8.4}, {"branch": 1, "at": "q = (0, 1/5, 0)", "equivalent_wavevectors": 2, "frequency_cm-1": 13, "speed_km_per_s": 1.9, "lifetime_ps": 90, "percent_of_heat": 5.9}, {"branch": 1, "at": "q = (0, 0, 1/5)", "equivalent_wavevectors": 2, "frequency_cm-1": 13, "speed_km_per_s": 2.0, "lifetime_ps": 60, "percent_of_heat": 4.4}, {"branch": 4, "at": "q = (0, 1/5, 0)", "equivalent_wavevectors": 2, "frequency_cm-1": 30, "speed_km_per_s": 4.3, "lifetime_ps": 10.0, "percent_of_heat": 3.4}, {"branch": 4, "at": "q = (1/5, 0, 0)", "equivalent_wavevectors": 2, "frequency_cm-1": 38, "speed_km_per_s": 3.4, "lifetime_ps": 9.0, "percent_of_heat": 2.8}, {"branch": 1, "at": "q = (0, 1/5, 1/5)", "equivalent_wavevectors": 4, "frequency_cm-1": 21, "speed_km_per_s": 2.0, "lifetime_ps": 18, "percent_of_heat": 2.4}, {"branch": 2, "at": "q = (1/5, 1/5, 1/5)", "equivalent_wavevectors": 8, "frequency_cm-1": 30, "speed_km_per_s": 1.9, "lifetime_ps": 8.9, "percent_of_heat": 2.1}, {"branch": 1, "at": "q = (1/5, 0, 1/5)", "equivalent_wavevectors": 4, "frequency_cm-1": 25, "speed_km_per_s": 2.0, "lifetime_ps": 11, "percent_of_heat": 1.8}], "heat_capacity_weighted_anharmonic_linewidth_percent_of_frequency": 3.5, "cubic_forces_at_classical_thermal_displacements_percent_of_harmonic": 16, "four_phonon_percent_of_heat_carrying_phonons_scattering": 12, "tunnelling_percent_of_conductivity": 26}, "structure": {"cell": {"a": 7.223, "b": 9.976, "c": 10.338}, "sites": [["Cs", "8e", 0.2243, 0.0771, 0.0531], ["Li", "4d", 0.0519, 0.3381, 0.25], ["Nd", "4d", 0.3585, 0.7254, 0.25], ["B", "4c", 0.8084, 0.25, 0], ["B", "4d", 0.343, 0.4316, 0.25], ["O", "4c", 0.6158, 0.25, 0], ["O", "4d", 0.1892, 0.5134, 0.25], ["O", "4d", 0.3201, 0.294, 0.25], ["O", "4d", 0.4834, 0.9883, 0.25], ["O", "8e", 0.1018, 0.7118, 0.6112]], "relaxed_in": "r²SCAN", "starting_structure": "a measured one from the Crystallography Open Database"}, "ground_state": {"method": "r²SCAN", "program": "our DFT code", "energy_above_hull_meV_per_atom": 0, "magnetic_order_without_4f_moments": "none"}, "notes_on_the_results": {"notes": ["The isotopes' scattering is by Tamura's formula, with each atom's density of modes from our own sum over 6,944 wavevectors, in place of phono3py's widths.", "The four-phonon rates are our own sum of the golden rule. Beside the quartic constants, their amplitude has the cubic ones in second order, which cancel much of the quartic term where stiff bonds swing.", "Resonances, which the three-phonon rates already count, are subtracted from the four-phonon ones, and a rate that then falls below zero is set to zero.", "The conductivity would be 11% higher without four-phonon scattering, and unchanged in the relaxation-time approximation.", "Our own correction for the longest sound waves, which phono3py's mesh samples poorly, gives 11% of the conductivity.", "The grains' walls are taken to scatter every phonon. The conductivity in grains includes 0.27 W/(m K) of tunnelling, which was calculated again with the walls' scattering added to the modes' widths. The values by axis within one grain include tunnelling.", "Tunnelling isn't calculated again for the mean values without four-phonon scattering and with one isotope of each element, but is held at 0.27 W/(m K).", "By the fitted force constants, the lowest optical mode at Γ is 25 cm⁻¹, with 88% of its kinetic energy on Cs and 10% on O; and the lowest mode of the waves that double the cell, at q = (1/2, 0, 0), is 22 cm⁻¹, with 89% of its kinetic energy on Cs. Under 40 cm⁻¹ the fit can be off by tens of cm⁻¹, and can hide a weak instability. A mode can be low because its atoms are heavy, so these shares needn't show which atom is held most loosely.", "A separate calculation of its harmonic spectrum, by frozen waves, found no imaginary mode at its own wavevectors."]}, "run_times": {"this_property": ["Drawing of randomly displaced supercells: 4 s on 4 vCPUs (AMD EPYC).", "Our DFT code, r²SCAN single point, 40 runs: from 12 s (144 atoms, 1 k-point) to 87 s (240 atoms, 4 k-points) on 16 vCPUs (AMD EPYC), summing to 19 min.", "Our DFT code, r²SCAN DFPT permittivity and Born charges with their ground state (48 atoms, 16 k-points): 6.9 min on 16 vCPUs (AMD EPYC).", "phono3py and our own script, phonon Boltzmann transport with three-phonon scattering and randomly sampled four-phonon processes, after a fit of force constants to given forces (48 atoms, 125 three-phonon q-points): 22 min on 16 vCPUs (AMD EPYC).", "Together these used 13 vCPU-hours."]}}